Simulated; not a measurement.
{"formula": "ZnCrO(AsO4)", "space_group": "Pnma", "property": "band gap and magnetic moments under pressure", "method": {"name": "r²SCAN+U (U = 1 eV on Cr), from cells of slightly less and more volume with the shape and atoms relaxed, at 0 K", "program": "dft", "known_error": "In our tests of r²SCAN on nine mostly stiff crystals without moments, the gap's dE/d ln V was on average 1.0 eV from the measured one and its dE/dP 7 meV per GPa, though a soft crystal's error per GPa can be many times that, and those tests say nothing of a magnet's slopes."}, "notes": ["The remaining notes are on the crystal's structure and ground state.", "In our tests on oxides, the gap in r²SCAN with a U missed measured ones by 0.5 eV on average, and was about as often too wide as too narrow.", "r²SCAN+U can choose the wrong magnetic order, or give one to a crystal that really has none."], "caution": "The crystal's structure or ground state is in some doubt; see the notes after the results.", "structure": {"cell": {"a": 7.665, "b": 6.139, "c": 8.134}, "sites": [["Zn", "4c", 0.0257, 0.25, 0.3093], ["Cr", "4a", 0, 0, 0], ["As", "4c", 0.3486, 0.25, 0.8246], ["O", "4c", 0.0112, 0.25, 0.54], ["O", "4c", 0.1496, 0.25, 0.9181], ["O", "4c", 0.3899, 0.25, 0.3925], ["O", "8d", 0.142, 0.5224, 0.2072]], "relaxed_in": "r²SCAN+U (U = 1 eV on Cr)", "starting_structure": "a calculated one from the Materials Project"}, "values": {"gap_slope_with_pressure_meV_per_GPa": null, "gap_slope_with_log_volume_eV": null, "least_direct_gap_slope_with_log_volume_eV": null, "log_moment_slope_with_log_volume": null, "hydrostatic_bulk_modulus_GPa": null}, "ground_state": {"method": "r²SCAN+U", "program": "dft", "energy_above_hull_meV_per_atom": 63, "band_gap_eV": 1.95, "magnetic_order": "ferromagnetic", "kind_of_order_is_decided_in_this_method": false}, "notes_on_the_results": {"notes": ["Under pressure the cell's shape doesn't follow smoothly, so the numbers that follow may be far off, and don't count as results. With 2% less and more volume (steps of 0.02 in ln V), and the shape and atoms relaxed, in the same magnetic order, the pressure changes by +1.92 and −2.77 GPa, which is a bulk modulus of 117 GPa. Each 1% of volume changes a by 1.13%, b by −0.68% and c by 0.55%. The r²SCAN+U gap changes by −113 meV when squeezed and by −122 meV when stretched. Those make no single slope. The squeezed side alone gives a dE/d ln V of 5.65 eV and the stretched side −6.10, and neither counts as a result. The least direct gap changes by −117 meV when squeezed and by −121 meV when stretched. Those make no single slope. The squeezed side alone gives a dE/d ln V of 5.83 eV and the stretched side −6.07, and neither counts as a result. The integral of the spin density's size, which is 0.39 μB per atom, changes by −0.08% when squeezed and by −0.18% when stretched, so d ln m/d ln V is −0.03. The net moment doesn't change.", "The remaining notes are on the crystal's structure and ground state.", "The crystal's relaxation began in space group P2_12_12_1 with 32 atoms in the primitive cell, and ended within 0.03 Å of the higher symmetry of space group Pnma.", "The magnetic order is undecided, since the lowest states are too close to rank with confidence."]}, "run_times": {"this_property": ["r²SCAN+U relaxation in a fixed cell, 8 runs (32 atoms, 120 k-points, spin-polarised): from 80 s (6 steps) to 5.5 min (9 steps) on 16 vCPUs, summing to 24 min.", "r²SCAN+U single point with band energies, 3 runs (32 atoms, 120 k-points, spin-polarised): from 66 s (bands at 31 k-points) to 2.4 min (bands at 32 k-points) on 16 vCPUs (Intel Xeon), summing to 5.2 min.", "Together these used 7.8 vCPU-hours."]}}